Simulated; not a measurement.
{"formula": "Y2NiCu3Al4", "space_group": "P-4m2", "property": "electric field gradients and quadrupole couplings", "method": {"name": "r²SCAN", "program": "dft", "known_error": "In our tests on 74 crystals, 83 quadrupole couplings of various elements lay typically 10% from the measured ones, and within 25% four times in five, though small ones can be far off."}, "caution": "Some of these results are doubtful; see the notes after them.", "structure": {"cell": {"a": 4.114, "c": 9.978}, "sites": [["Y", "2g", 0, 0.5, 0.2431], ["Ni", "1a", 0, 0, 0], ["Cu", "1b", 0.5, 0.5, 0], ["Cu", "2g", 0, 0.5, 0.6368], ["Al", "1c", 0.5, 0.5, 0.5], ["Al", "1d", 0, 0, 0.5], ["Al", "2g", 0, 0.5, 0.8786]], "relaxed_in": "r²SCAN", "starting_structure": "a calculated one from the Alexandria database"}, "values": {"sites": null}, "ground_state": {"method": "r²SCAN", "program": "dft", "energy_above_hull_meV_per_atom": 62, "magnetic_order": "none"}, "notes_on_the_results": {"notes": ["The gradients are for atoms at rest. Vzz is the tensor's principal value of largest size, in 10²¹ V/m², and η its asymmetry. C_Q is the size of eQVzz/h, for ⁶³Cu, which has spin 3/2 and Q = −220 mb (Stone, IAEA, INDC(NDS)-0833, 2021). A site's number counts its element's sites in the structure's order. None is given as a value, since a gradient at Cu didn't settle.", "The gradient at Cu1 didn't settle, since its Vzz of about +0.24 changes by 0.10 on a coarser mesh of k-points.", "At Cu2, Vzz = +1.59 along c (towards a neighbouring Al) and η = 0.09, so ⁶³Cu has C_Q = 8.46 MHz and its NQR line at 4.23 MHz.", "By Löwdin's projections, Cu2's d orbitals hold 9.70 electrons, and dxy + dx²−y² − (dxz + dyz)/2 − dz² is 0.00, with z along the axis of Vzz. These counts move charge from anions to cations, so they compare only between sites with like neighbours, and to about 0.03 electron. A positive imbalance makes Vzz more positive, but uneven p orbitals, which aren't counted, often outweigh it.", "Vzz at other sites: Y +2.07, Ni −1.54, Al1 −0.62, Al2 −0.73, Al3 −0.65.", "At another element's site that isn't called unsure, a coarser mesh of k-points may change the gradient by up to a quarter, or by 0.04 × 10²¹ V/m² where it is small."]}, "run_times": {"this_property": ["r²SCAN single point with electric field gradients, 2 runs (10 atoms): 17 s (1,152 k-points) and 35 s (2,352 k-points) on 16 vCPUs.", "r²SCAN single point (10 atoms, 576 k-points): 56 s on 4 vCPUs (Intel Xeon).", "Together these used 18 vCPU-minutes."]}}